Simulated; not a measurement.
{"formula": "BaSrPt8B2", "space_group": "P6/mmm", "property": "relaxed structure and formation energy", "method": {"name": "r²SCAN", "program": "our DFT code", "known_error": "On alloys and other crystals with few anions or none in our tests, it missed measured formation enthalpies by 0.05 eV per atom and volumes by 1.5% on average. Its competing phases and elements may have used any of our builds. Put on one zero, their energies agreed within 0.13 meV per atom in nine of ten, but about one magnetic run in fifty ended in another state."}, "notes": ["A learned potential took the relaxation's first steps, and DFT finished it. No distortion of lower symmetry was looked for, except any that an order of spins or orbitals brings, so the crystal may be unstable against one.", "The values with spin–orbit coupling rest on a further run, with no atom moved. All the others leave it out. In our tests on six compounds, our DFT code and VASP differed by 0.01 eV per atom on average in the coupling's effect on the formation energy.", "The hull is built from a list of measured and predicted phases of these elements, in the same method. Most of those were relaxed by a learned potential and then loosely by DFT, which in a few left the potential's cell as it was.", "In our tests the cohesive energies of 22 transition metals missed by 0.4 eV per atom on average, and a compound carries its elements' errors in proportion.", "The states at the Fermi level are averaged over about 0.1 eV.", "A label such as Pt1 counts that element's sites, in the structure's order.", "Our list of phases has no other structure of this formula, so none was compared."], "structure": {"cell": {"a": 5.604, "c": 7.502}, "sites": [["Ba", "1a", 0, 0, 0], ["Sr", "1b", 0, 0, 0.5], ["Pt", "2c", "1/3", "2/3", 0], ["Pt", "6i", 0.5, 0, 0.3035], ["B", "2d", "1/3", "2/3", 0.5]], "relaxed_in": "r²SCAN", "before_relaxation": {"source": "a calculated one from the Open Quantum Materials Database", "space_group": "P6/mmm", "cell": {"a": 5.648, "c": 7.554}, "sites": [["Ba", "1a", 0, 0, 0], ["Sr", "1b", 0, 0, 0.5], ["Pt", "2c", "1/3", "2/3", 0], ["Pt", "6i", 0.5, 0, 0.3043], ["B", "2d", "1/3", "2/3", 0.5]]}}, "values": {"formation_energy_eV_per_atom": -0.704, "energy_above_hull_meV_per_atom": 0, "cohesive_energy_eV_per_atom": 5.84, "band_gap_eV": 0.0, "states_at_fermi_level_per_eV_per_atom": 0.42, "unenhanced_sommerfeld_coefficient_mJ_per_K2_per_mol_of_atoms": 1.0, "density_g_per_cm3": 14.71, "volume_Å3_per_atom": 17.0, "magnetic_order": "none", "formation_energy_with_spin_orbit_eV_per_atom": -0.669, "band_gap_with_spin_orbit_eV": 0.0, "states_at_fermi_level_with_spin_orbit_per_eV_per_atom": 0.4, "dimensions_of_bonding": 3, "is_polar": false, "nearest_neighbours_Å": {"Pt–B": 2.19, "Pt–Pt": 2.79, "Sr–Pt": 3.17, "Ba–Pt": 3.24}, "neighbours": {"Ba": "18 Pt (6 at 3.24 and 12 at 3.61 Å) and 2 Sr at 3.75 Å", "Sr": "12 Pt at 3.17 Å, 6 B at 3.24 Å and 2 Ba at 3.75 Å", "Pt1": "9 Pt (6 at 2.79 and 3 at 3.24 Å) and 3 Ba at 3.24 Å", "Pt2": "2 B at 2.19 Å (95° apart), 7 Pt (2 at 2.79, 4 at 2.80 and 1 at 2.95 Å), 2 Sr at 3.17 Å and 2 Ba at 3.61 Å", "B": "6 Pt at 2.19 Å and 3 Sr at 3.24 Å"}, "lowest_mixture_of_other_formulas": [{"formula": "BaPt4B", "space_group": "Pnma", "share_of_atoms": 0.5, "formation_energy_eV_per_atom": -0.655, "structure_is_by_analogy": true}, {"formula": "SrPt4B", "space_group": "Pnma", "share_of_atoms": 0.5, "formation_energy_eV_per_atom": -0.705, "structure_is_by_analogy": true}], "energy_above_that_mixture_meV_per_atom": -25}, "notes_on_the_results": {"notes": ["The formation energy is relative to bcc Ba, fcc Sr (ferromagnetic in r²SCAN, unlike the real metal; the moments lower that metal by about 8 meV per Sr atom), fcc Pt and α-rhombohedral B.", "The relaxed crystal is itself among the listed phases, one from OQMD.", "No lower state came from starting with parallel or opposed spins."]}, "run_times": {"relaxation_and_ground_state": ["The learned potential PET-MAD, first guess at the structure, which DFT may not use (12 atoms): 18 s on 4 vCPUs (AMD EPYC).", "Our DFT code, r²SCAN single point, 10 runs (12 atoms): from 10 s (245 k-points, light settings) to 27 s (245 k-points, spin-polarised, light settings) on 4 vCPUs, summing to 3.0 min.", "Our DFT code, r²SCAN single point, 4 runs (24 atoms, spin-polarised, light settings): from 17 s (147 k-points) to 32 s (120 k-points) on 16 vCPUs (AMD EPYC), summing to 93 s.", "Our DFT code, r²SCAN relaxation, 2 runs (12 atoms): 9 s (245 k-points, 4 steps) and 12 s (567 k-points, 5 steps) on 16 vCPUs (AMD EPYC).", "Our DFT code, r²SCAN single point with band energies (12 atoms, 294 k-points, bands at 109 k-points): 13 s on 16 vCPUs (AMD EPYC).", "Our DFT code, r²SCAN single point with density of states (12 atoms, 100 k-points, 800-point k-mesh for the density of states): 35 s on 4 vCPUs (Intel Xeon).", "Our DFT code, r²SCAN+SOC single point with density of states (12 atoms, 100 k-points, 800-point k-mesh for the density of states): 19 s on 16 vCPUs (AMD EPYC).", "Together these used 55 vCPU-minutes."]}}